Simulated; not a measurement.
{"formula": "Y3Cu2Zn7", "space_group": "R-3m", "property": "electric field gradients and quadrupole couplings", "method": {"name": "r²SCAN", "program": "dft", "known_error": "In our tests on 74 crystals, 83 quadrupole couplings of various elements lay typically 10% from the measured ones, and within 25% four times in five, though small ones can be far off."}, "notes": ["The gradients are for atoms at rest. Vzz is the tensor's principal value of largest size. A coupling is the size of eQVzz/h, for the isotope's tabulated quadrupole moment Q (Stone, IAEA, INDC(NDS)-0833, 2021). A site's number counts its element's sites in the structure's order."], "caution": "Some of these results are doubtful; see the notes after them.", "values": {"sites": {"Y1": {"Vzz_1e21_V_per_m2": 3.14, "asymmetry": 0.0}, "Y2": {"Vzz_1e21_V_per_m2": -0.85, "asymmetry": 0.0}, "Cu": {"Vzz_1e21_V_per_m2": -1.59, "asymmetry": 0.0, "Vzz_axis": "along c", "isotope": "63Cu", "quadrupole_coupling_size_MHz": 8.43, "highest_NQR_line_MHz": 4.22}, "Zn1": {"Vzz_1e21_V_per_m2": 3.21, "asymmetry": 0.0, "isotope": "67Zn", "quadrupole_coupling_size_MHz": 9.47, "highest_NQR_line_MHz": 2.84}, "Zn2": {"Vzz_1e21_V_per_m2": 1.79, "asymmetry": 0.66, "isotope": "67Zn", "quadrupole_coupling_size_MHz": 5.27, "highest_NQR_line_MHz": 1.48}}}, "structure": {"cell": {"a": 5.316, "c": 25.425}, "sites": [["Y", "3a", 0, 0, 0], ["Y", "6c", 0, 0, 0.1408], ["Cu", "6c", 0, 0, 0.3343], ["Zn", "3b", 0, 0, 0.5], ["Zn", "18h", 0.1647, 0.8353, 0.2539]], "relaxed_in": "r²SCAN", "starting_structure": "a calculated one from the Alexandria database"}, "ground_state": {"method": "r²SCAN", "program": "dft", "energy_above_hull_meV_per_atom": 53, "magnetic_order": "none"}, "notes_on_the_results": {"notes": ["At Cu, a coarser mesh of k-points changes the gradient by 15%.", "By Löwdin's projections, Cu's d orbitals hold 9.79 electrons, and dxy + dx²−y² − (dxz + dyz)/2 − dz² is 0.00, with z along the axis of Vzz. These counts move charge from anions to cations, so they compare only between sites with like neighbours, and to about 0.03 electron. A positive imbalance makes Vzz more positive, but uneven p orbitals, which aren't counted, often outweigh it.", "At Y1, Y2, Zn1 and Zn2, a coarser mesh of k-points may change the gradient by up to a quarter, or by 0.04 × 10²¹ V/m² where it is small."]}, "run_times": {"this_property": ["r²SCAN single point with electric field gradients (12 atoms, 864 k-points): 13 s on 16 vCPUs (AMD EPYC).", "r²SCAN single point with electric field gradients (12 atoms, 500 k-points): 18 s on 4 vCPUs (AMD EPYC).", "r²SCAN single point (12 atoms, 500 k-points): 32 s on 4 vCPUs (AMD EPYC).", "Together these used 6.8 vCPU-minutes."]}}